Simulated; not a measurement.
{"material": "K(110) on WSi₂(110) (molybdenum disilicide structure)", "family": "metal films on silicides and a germanide", "design": {"metal": "K(110)", "substrate": "WSi2(110)"}, "interface": "K(110) on WSi₂(110) (molybdenum disilicide structure)", "metal_structure": "bcc", "model": "A clean film on a clean face, at 0 K. It is strained to a common cell with at least six of its atoms to a layer, and never to a smaller one or a multiple of that, even where the two lattices match, so it usually meets the face at many different sites. The work of adhesion is the work to part them, or twice the metal's surface energy if that is less. The contact angle follows from it by the Young–Dupré equation.", "method": "r²SCAN+rVV10 with PAW at 450 eV, in the DFT code. The learned potential PET-MAD searched for the face's reconstruction and the film's placing, and DFT relaxed the lowest that it found, with the ceramic's lower half held and the film's outer layers rigid. There is no dipole correction. Each material's crystal and surface energy, and an insulator's band edges, were calculated once beforehand, and aren't among this design's timed runs.", "check_against_measurements": {"summary": "No measurement of wetting was found for these crystals, so the values are unchecked. On insulating oxides and halides, the same method's changes were 0.73 J/m² off, against 0.84 for predicting none.", "properties": {}}, "caution": "Some of these results are doubtful; see the notes after them.", "work_of_adhesion_J_per_m2": 0.26, "work_to_part_J_per_m2": 0.89, "work_to_part_before_sides_relax_J_per_m2": 0.95, "work_to_part_by_PET_MAD_J_per_m2": 1.0, "given_back_as_sides_relax_J_per_m2": {"film": 0.02, "ceramic": 0.05}, "contact_angle_degrees": 0, "metal_surface_energy_J_per_m2": 0.13, "ceramic_surface_energy_mean_of_both_faces_J_per_m2": 2.69, "first_layer_above_highest_ceramic_atom_angstrom": 2.87, "first_layer_to_nearest_ceramic_atom": {"K–W": {"least_angstrom": 3.74, "mean_angstrom": 3.91, "film_atoms": 7, "film_atoms_near_the_least": 7, "near_means_within_angstrom": 0.35}, "K–Si": {"least_angstrom": 3.11, "mean_angstrom": 3.14, "film_atoms": 7, "film_atoms_near_the_least": 7, "near_means_within_angstrom": 0.35}}, "in_the_top_angstrom_of_a_cell_of_the_bare_face": "2 Si and 1 W", "area_angstrom2": 141.4, "film_principal_strains": [0.041, -0.024], "angle_as_laid_between_film_shortest_in_plane_bond_and_face_shortest_repeat_degrees": 0.0, "k_mesh": [6, 1, 1], "crystals": ["WSi₂ is indexed in I4/mmm, with a = 3.205 Å, c = 7.796 Å, as DFT relaxed it. It started from the Crystallography Open Database's entry 1532195, which PET-MAD relaxed first."], "structure_relaxed_by_PET_MAD": {"cell_angstrom": [[-2.279, 3.919, 0.0], [-26.956, -15.675, 0.0], [0.0, 0.0, 32.358]], "elements": ["W", "W", "W", "W", "W", "W", "W", "W", "Si", "Si", "Si", "Si", "Si", "Si", "Si", "Si", "Si", "Si", "Si", "Si", "Si", "Si", "Si", "Si", "W", "W", "W", "W", "W", "W", "W", "W", "Si", "Si", "Si", "Si", "Si", "Si", "Si", "Si", "Si", "Si", "Si", "Si", "Si", "Si", "Si", "Si", "W", "W", "W", "W", "W", "W", "W", "W", "Si", "Si", "Si", "Si", "Si", "Si", "Si", "Si", "Si", "Si", "Si", "Si", "Si", "Si", "Si", "Si", "W", "W", "W", "W", "W", "W", "W", "W", "Si", "Si", "Si", "Si", "Si", "Si", "Si", "Si", "Si", "Si", "Si", "Si", "Si", "Si", "Si", "Si", "K", "K", "K", "K", "K", "K", "K", "K", "K", "K", "K", "K", "K", "K", "K", "K", "K", "K", "K", "K", "K", "K", "K", "K", "K", "K", "K", "K"], "positions_angstrom": [[-21.356, -9.798, 5.678], [-19.126, -5.879, 5.678], [-14.617, -5.879, 5.678], [-12.387, -1.961, 5.678], [-7.878, -1.961, 5.678], [-5.648, 1.958, 5.678], [-1.139, 1.958, 5.678], [-25.865, -9.798, 5.678], [-19.075, -8.472, 5.501], [-16.844, -4.553, 5.501], [-12.336, -4.553, 5.501], [-10.106, -0.634, 5.501], [-5.597, -0.634, 5.501], [-3.366, 3.285, 5.501], [-25.814, -12.39, 5.501], [-23.583, -8.472, 5.501], [-23.638, -11.125, 5.5], [-21.408, -7.206, 5.5], [-16.899, -7.206, 5.5], [-14.669, -3.287, 5.5], [-10.16, -3.287, 5.5], [-7.93, 0.632, 5.5], [-3.421, 0.632, 5.5], [-28.147, -11.125, 5.5], [-24.726, -11.756, 7.82], [-20.217, -11.756, 7.82], [-17.987, -7.838, 7.82], [-13.478, -7.838, 7.82], [-11.248, -3.919, 7.82], [-6.739, -3.919, 7.82], [-4.509, -0.0, 7.82], [0.0, 0.0, 7.82], [-22.47, -10.444, 7.82], [-17.961, -10.444, 7.82], [-15.731, -6.526, 7.82], [-11.222, -6.526, 7.82], [-8.992, -2.607, 7.82], [-4.483, -2.607, 7.82], [-2.253, 1.312, 7.82], [-24.7, -14.363, 7.82], [-20.243, -9.15, 7.82], [-15.734, -9.15, 7.82], [-13.504, -5.231, 7.82], [-8.995, -5.231, 7.82], [-6.765, -1.312, 7.82], [-2.256, -1.312, 7.82], [-26.982, -13.068, 7.82], [-22.473, -13.068, 7.82], [-21.362, -9.799, 10.051], [-16.855, -9.801, 10.052], [-14.618, -5.878, 10.062], [-10.103, -5.875, 10.054], [-7.872, -1.956, 10.053], [-3.364, -1.955, 10.05], [-1.138, 1.962, 10.047], [-23.588, -13.715, 10.047], [-19.099, -8.485, 10.075], [-14.592, -8.486, 10.074], [-12.371, -4.573, 10.093], [-7.86, -4.572, 10.094], [-5.63, -0.653, 10.092], [-1.119, -0.652, 10.087], [-25.845, -12.406, 10.087], [-21.329, -12.403, 10.075], [-23.606, -11.105, 10.089], [-19.096, -11.105, 10.094], [-16.865, -7.186, 10.092], [-12.365, -7.191, 10.076], [-10.138, -3.275, 10.075], [-5.629, -3.274, 10.075], [-3.397, 0.646, 10.074], [-25.837, -15.024, 10.088], [-24.731, -11.756, 12.244], [-22.499, -7.839, 12.253], [-17.988, -7.84, 12.252], [-15.757, -3.921, 12.248], [-11.248, -3.923, 12.253], [-9.016, -0.003, 12.254], [-4.505, 0.0, 12.249], [-2.276, 3.922, 12.244], [-22.458, -10.435, 12.43], [-20.224, -6.517, 12.445], [-15.716, -6.519, 12.419], [-13.492, -2.605, 12.284], [-8.988, -2.606, 12.274], [-6.758, 1.315, 12.272], [-2.252, 1.309, 12.282], [-26.969, -10.435, 12.391], [-20.253, -9.152, 12.28], [-18.024, -5.235, 12.275], [-13.523, -5.241, 12.421], [-11.292, -1.324, 12.446], [-6.782, -1.324, 12.445], [-4.551, 2.599, 12.428], [-26.998, -13.072, 12.392], [-24.753, -9.15, 12.29], [-49.447, -20.938, 15.34], [-44.64, -20.828, 15.299], [-40.783, -18.401, 15.329], [-38.271, -14.444, 15.325], [-33.574, -14.368, 15.32], [-28.946, -13.833, 15.316], [-52.302, -24.887, 15.337], [-50.048, -24.92, 19.353], [-46.944, -21.589, 19.405], [-43.975, -17.969, 19.224], [-38.233, -19.065, 19.429], [-35.268, -15.491, 19.416], [-32.031, -12.088, 19.348], [-26.371, -12.553, 19.243], [-49.74, -21.243, 23.109], [-44.262, -21.803, 23.109], [-41.062, -18.444, 23.109], [-37.862, -15.085, 23.109], [-32.383, -15.645, 23.109], [-29.184, -12.286, 23.109], [-52.94, -24.602, 23.109], [-50.2, -24.882, 26.858], [-47.001, -21.523, 26.858], [-43.801, -18.164, 26.858], [-38.322, -18.724, 26.858], [-35.123, -15.365, 26.858], [-31.923, -12.006, 26.858], [-26.444, -12.566, 26.858]]}, "structure_relaxed_by_DFT": {"cell_angstrom": [[-2.279, 3.919, 0.0], [-26.956, -15.675, 0.0], [0.0, 0.0, 32.358]], "elements": ["W", "W", "W", "W", "W", "W", "W", "W", "Si", "Si", "Si", "Si", "Si", "Si", "Si", "Si", "Si", "Si", "Si", "Si", "Si", "Si", "Si", "Si", "W", "W", "W", "W", "W", "W", "W", "W", "Si", "Si", "Si", "Si", "Si", "Si", "Si", "Si", "Si", "Si", "Si", "Si", "Si", "Si", "Si", "Si", "W", "W", "W", "W", "W", "W", "W", "W", "Si", "Si", "Si", "Si", "Si", "Si", "Si", "Si", "Si", "Si", "Si", "Si", "Si", "Si", "Si", "Si", "W", "W", "W", "W", "W", "W", "W", "W", "Si", "Si", "Si", "Si", "Si", "Si", "Si", "Si", "Si", "Si", "Si", "Si", "Si", "Si", "Si", "Si", "K", "K", "K", "K", "K", "K", "K", "K", "K", "K", "K", "K", "K", "K", "K", "K", "K", "K", "K", "K", "K", "K", "K", "K", "K", "K", "K", "K"], "positions_angstrom": [[-21.356, -9.798, 5.678], [-19.126, -5.879, 5.678], [-14.617, -5.879, 5.678], [-12.387, -1.961, 5.678], [-7.878, -1.961, 5.678], [-5.648, 1.958, 5.678], [-1.139, 1.958, 5.678], [-25.865, -9.798, 5.678], [-19.075, -8.472, 5.501], [-16.844, -4.553, 5.501], [-12.336, -4.553, 5.501], [-10.106, -0.634, 5.501], [-5.597, -0.634, 5.501], [-3.366, 3.285, 5.501], [-25.814, -12.39, 5.501], [-23.583, -8.472, 5.501], [-23.638, -11.125, 5.5], [-21.408, -7.206, 5.5], [-16.899, -7.206, 5.5], [-14.669, -3.287, 5.5], [-10.16, -3.287, 5.5], [-7.93, 0.632, 5.5], [-3.421, 0.632, 5.5], [-28.147, -11.125, 5.5], [-24.726, -11.756, 7.82], [-20.217, -11.756, 7.82], [-17.987, -7.838, 7.82], [-13.478, -7.838, 7.82], [-11.248, -3.919, 7.82], [-6.739, -3.919, 7.82], [-4.509, 0.0, 7.82], [0.0, 0.0, 7.82], [-22.47, -10.444, 7.82], [-17.961, -10.444, 7.82], [-15.731, -6.526, 7.82], [-11.222, -6.526, 7.82], [-8.992, -2.607, 7.82], [-4.483, -2.607, 7.82], [-2.253, 1.312, 7.82], [-24.7, -14.363, 7.82], [-20.243, -9.15, 7.82], [-15.734, -9.15, 7.82], [-13.504, -5.231, 7.82], [-8.995, -5.231, 7.82], [-6.765, -1.312, 7.82], [-2.256, -1.312, 7.82], [-26.982, -13.068, 7.82], [-22.473, -13.068, 7.82], [-21.362, -9.8, 10.058], [-16.856, -9.801, 10.057], [-14.617, -5.879, 10.079], [-10.101, -5.875, 10.058], [-7.872, -1.956, 10.06], [-3.364, -1.956, 10.057], [-1.136, 1.962, 10.059], [-23.59, -13.717, 10.06], [-19.1, -8.484, 10.098], [-14.591, -8.485, 10.096], [-12.368, -4.572, 10.12], [-7.861, -4.571, 10.124], [-5.631, -0.652, 10.122], [-1.122, -0.653, 10.114], [-25.845, -12.406, 10.11], [-21.33, -12.403, 10.102], [-23.604, -11.104, 10.116], [-19.096, -11.104, 10.123], [-16.867, -7.186, 10.12], [-12.365, -7.191, 10.098], [-10.135, -3.273, 10.097], [-5.628, -3.273, 10.098], [-3.397, 0.648, 10.102], [-25.838, -15.024, 10.109], [-24.724, -11.754, 12.242], [-22.497, -7.836, 12.254], [-17.99, -7.837, 12.254], [-15.758, -3.922, 12.243], [-11.247, -3.923, 12.254], [-9.02, -0.002, 12.257], [-4.511, 0.001, 12.253], [-2.283, 3.917, 12.24], [-22.443, -10.427, 12.508], [-20.208, -6.506, 12.538], [-15.706, -6.516, 12.494], [-13.482, -2.602, 12.294], [-8.987, -2.603, 12.287], [-6.762, 1.316, 12.287], [-2.247, 1.309, 12.327], [-26.961, -10.433, 12.427], [-20.252, -9.152, 12.293], [-18.032, -5.237, 12.288], [-13.53, -5.248, 12.495], [-11.307, -1.336, 12.537], [-6.799, -1.333, 12.541], [-4.566, 2.591, 12.507], [-27.002, -13.08, 12.428], [-24.755, -9.156, 12.326], [-49.536, -20.964, 15.413], [-44.625, -20.942, 15.38], [-40.857, -18.416, 15.391], [-38.276, -14.514, 15.391], [-33.528, -14.337, 15.394], [-28.826, -13.654, 15.438], [-52.454, -24.902, 15.444], [-50.08, -24.968, 19.379], [-46.965, -21.541, 19.391], [-43.963, -17.979, 19.289], [-38.246, -18.974, 19.385], [-35.223, -15.485, 19.404], [-31.972, -12.106, 19.383], [-26.43, -12.595, 19.322], [-49.741, -21.25, 23.096], [-44.263, -21.81, 23.096], [-41.063, -18.451, 23.096], [-37.863, -15.092, 23.096], [-32.385, -15.652, 23.096], [-29.185, -12.293, 23.096], [-52.941, -24.609, 23.096], [-50.202, -24.889, 26.845], [-47.002, -21.53, 26.845], [-43.802, -18.171, 26.845], [-38.324, -18.731, 26.845], [-35.124, -15.372, 26.845], [-31.924, -12.013, 26.845], [-26.446, -12.573, 26.845]]}, "work_of_adhesion_is_capped": "The calculated work to part is larger than the metal's own work of cohesion, so the work of adhesion is the latter. The work to part is the interface's, and a margin of under about 0.1 J/m² doesn't settle which would break first.", "notes_on_the_results": {"warnings": ["The first layer's atoms have moved sideways against one another by 1.0 Å in rms, so that layer has turned or rearranged under the rest of the film, and the results are for that structure. In PET-MAD this placing takes 1.00 J/m² to part, against a median of 0.99 for all 16."]}, "run_times": ["search of a film's placings with PET-MAD (124 atoms): 78 s on 16 vCPUs (Intel Xeon).", "r²SCAN+rVV10 relaxation of a slab, 5 runs (28 to 124 atoms): 22 to 554 s each on 16 vCPUs (AMD EPYC, Intel Xeon)."]}